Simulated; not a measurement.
{"film": "amorphous In–Zn oxide (In:Zn = 2:1)", "defect": "one or two trapped holes", "series": "Trapped holes in amorphous In–Zn oxide (In:Zn = 2:1), from site to site", "method": "Plane-wave PAW DFT in our DFT code, at the one k-point (¼, ¼, ¼) and at the film's own fixed lattice. r²SCAN found the structures, with the middle of a smooth cutoff at 330 eV in the searches and then at 540 eV. HSE06, DD-PBE0 and HISS are single points at those structures, at 510 eV. DD-PBE0 has 1/ε∞ = 0.246 of exact exchange, by the film's calculated ε∞, and HISS is a double range-separated hybrid. An even number of electrons was relaxed without spin, and then tested for a lower magnetic state in r²SCAN, but not in the hybrids. \"HSE06, relaxed\" is no single point, but has each structure converged again in HSE06. At each charge DFT relaxed starting structures about the site. Where a first round of those gave a form of the wanted sort, with an even number of electrons, a learned potential proposed more. The lowest form of that sort was taken, which needn't be the lowest in the cell. Where hops were searched, it then settled, step by step, into any lower minimum that it reaches with its charge kept, either over less than 0.2 eV or, if that minimum is no hop away, by a way no higher than its lowest hop. The film wasn't annealed about it. No atom comes or goes, and charge 0 is the perfect film. At +2 two O are bonded, as a peroxide. The first starts lay within about 3.5 Å of the chosen O, and were followed wherever they relaxed to. At +1 one hole is trapped, within 4.2 Å of the chosen O, and may lie on other atoms. A single hole counts as trapped if two atoms have at least 0.45 of its spin in r²SCAN, by Hirshfeld's moments. r²SCAN tends to spread a hole, and to distort the film too little about it. It may find none where a hybrid would, and the hybrids' single points may bind one too weakly. That, or a missed form, would make the correlation energy U too low. So a hole was also relaxed in HSE06 directly, with the metals pushed back from one O near the defect, and the spin set there. It began from r²SCAN's lowest minimum, or from the form with no hole, and r²SCAN's starts may include its result. In \"HSE06, relaxed\", levels and comparisons between sites take the lower of the two forms, unless that hole went over 4.2 Å away. Where it's over 0.1 eV the lower, those comparisons leave out the other methods' values that involve this charge, as a film's means always do. They leave out those values in every method where HSE06's hole didn't stay at the defect, and r²SCAN's lies over 0.2 eV above one that spread or went elsewhere. A formation energy has the Fermi level at the same method's conduction edge and has Kumagai and Oba's correction for a charge's images. A level (q/q′) is the Fermi level at which those charges' lowest forms tie. Unless they say otherwise, levels are counted from the same method's conduction edge in the perfect cell, with its atoms at rest, so a positive one is in the band. The valence edge is that cell's highest filled level, and a level under it means that the holes would rather be in the band. Two charges' forms may lie at different places, and what is calculated from both then includes the energy of that move. The edges are from a 2×2×2 mesh through Γ. Electrons that spread over more than a quarter of the atoms are the band's, and give no value. Atoms' charges and spins, lengths and harmonic wavenumbers are r²SCAN's, the last with all but the defect's own atoms held. A free energy adds the ideal gases, those atoms' modes and an O₂'s spin states, less the chosen O's three modes for each O of the film that those atoms include or replace, and no other change in the film's vibrations or edges. To see whether the glass itself had relaxed, each of r²SCAN's forms was undone and relaxed, which can miss a gain. A form one hop away wasn't, and may include one. It's the end of a hop that was recorded, and others may end lower. In, Ga and Zn count as bonded to O, F or N within 2.65, 2.35 and 2.5 Å, and to Cl within 0.35 more. Two anions are bonded within 2.1 Å, or 2.3 with Cl. A metal's count of O leaves out an added O₂. Its bond to O is broken or made if it passes that length by 0.15 Å on both sides. Coordinates are in Å from the middle of the defect's anions, or from the O that has most of a lone hole, as are a form's distances to the chosen site and to other forms. The film's change leaves out any atom that is added or taken out, with its bonds.", "film's_making": "The film is modelled by 8 cubic, periodic and stoichiometric cells of 168 atoms, with no surface and no hydrogen of their own. A learned potential cooled each from a melt, at 30 K/ps from 1,900 to 700 K, at no pressure. Most compositions were cooled more slowly, but those like this one then tend to crystallise. r²SCAN relaxed the cells to zero pressure, though a cube keeps a shear stress of about 1 GPa, and aged them: it put a vacancy (neutral, and +2) or a proton at each O, or a hydride beside each metal atom, relaxed, undid that and relaxed again, and kept any form that was over 0.04 eV lower with no O–O or metal–metal bond. A wider search can still find lower ones. A sputtered or ALD film isn't made so, and its structure may differ.", "known_errors": "At 30 sites of ten such defects in three compositions, r²SCAN's search was repeated with up to twice the starts and other random shakes. Of their 55 forms, 51 kept their energy within 0.05 eV. The other four differed by 0.3 to 0.5 eV (20 to 35% of r²SCAN's mean gap), two each way, so a search can miss a lower form. In cells four times as large, relaxed again in r²SCAN at the lower cutoff and with no new search, 55 formation energies moved by 0.13 eV, and 39 levels by 0.12 (root mean squares; both about 9% of that gap). Those of charged added O, of two holes and of two trapped electrons moved by up to 0.5. One lone hole spread further there. At the same structures, 16 r²SCAN levels differed in VASP by 0.04 eV, and 47 formation energies by 0.08 (root mean squares; 3 and 6% of that gap). From each method's conduction edge, 27 two-electron levels of added O, and of N, F or Cl in an O's place, lay on average 0.60 eV higher in r²SCAN than in the RPA with G₀W₀'s edge, and 0.42 higher in HSE06 (20 and 14% of G₀W₀'s gap). DD-PBE0's and HISS's differed from the RPA's by 2 and 4% of it (root mean squares).", "lab_check": "No energy or level of this defect in an amorphous film was compared with a measurement, so those and their trends with composition are unchecked. We found no sound measured energy of a peroxide of In, Ga or Zn. In crystals, the enthalpies of making Li₂O₂, SrO₂ and BaO₂ from their metals' oxides and O₂ were compared with measured ones, at 298 K and with r²SCAN's harmonic modes. HSE06's were too high by 0.29 eV for each added O (a root mean square; 49% of their size), which misses our bar of 0.2 eV, DD-PBE0's by 49%, HISS's by 41% and r²SCAN's by 27%. HSE06's changes between metals were off by 17% of the measured changes, within our bar of 50%. In crystalline β-Ga₂O₃ a spin resonance is put down to a hole that traps itself on one O, though that is disputed. r²SCAN's search found none there, which is a miss. HSE06's direct relaxation was added after that, and so doesn't count, but traps one, with its level 0.14 eV (3% of the gap) over the valence edge. HSE06's gap of amorphous InGaZnO₄ is 21% under measured ones, and DD-PBE0's and HISS's are 8 to 9% over.", "cell": {"atoms": "In48 Zn24 O96", "side_Å": 12.98, "film's_density_g/cm³": 6.48}, "site": "cell 5, site 98, an O that was chosen for having the largest share of its cell's highest filled level in r²SCAN", "that_O_in_the_perfect_film": {"its_metals_(and_how_many_O_each_has)": "Zn at 1.89 Å (4 O), In at 2.05 Å (6 O), Zn at 2.10 Å (5 O), In at 2.19 Å (6 O)", "Bader_charge_e": -1.28, "electron's_potential_energy_over_the_mean_at_O_eV": 0.16, "atoms_within_3.5_Å_of_it_xyz": "O 0.00 0.00 0.00; Zn -1.44 -0.90 -0.84; In -0.10 1.37 1.52; Zn 1.46 -1.25 0.85; In 1.19 0.88 -1.61; O 2.14 -1.19 -1.05; O 0.44 2.62 -0.59; O 1.70 0.22 2.15; O -0.44 -2.34 -1.75; O -2.54 0.46 -1.61; O 0.28 -2.76 1.47; O -0.71 -0.02 3.15; O -2.16 1.91 1.73; O -0.06 0.63 -3.31; O -2.53 -2.27 0.15; Zn -3.11 1.43 0.00"}, "cell's_gap_eV": {"r²SCAN": 0.92, "HSE06": 1.98, "DD-PBE0": 2.63, "HISS": 2.87, "HSE06, relaxed": 2.05}, "calculated_static_permittivity_in_the_correction": 14.2, "charges": [{"charge": "+2", "starting_structures": "49, of which 4 shared their charge with a band, or had no bond to hold it", "it_is": "a peroxide ion", "bonds": ["O–O at 1.505 Å"], "its_anions": [{"atom": "O", "its_metals_(and_how_many_O_each_has)": "Zn at 2.03 Å (5 O), Zn at 2.22 Å (4 O), In at 2.22 Å (6 O)", "Bader_charge_e": -0.72}, {"atom": "O", "its_metals_(and_how_many_O_each_has)": "Zn at 1.98 Å (4 O), In at 2.34 Å (6 O), Zn at 2.45 Å (5 O)", "Bader_charge_e": -0.71}], "from_the_chosen_site_Å": 1.74, "film's_change": {"furthest_move": "O by 1.20 Å", "move_over_0.5_Å": "4 O, 2 Zn and 1 In", "bonds_broken": "3 In–O and 3 Zn–O", "bonds_made": "5 In–O and 2 Zn–O"}, "atoms_within_3.5_Å_xyz": "O 0.50 -0.57 -0.03; O -0.50 0.57 0.03; Zn 0.18 -0.77 1.97; Zn -2.18 0.15 -0.94; In 2.39 0.46 -0.57; Zn -0.12 -2.49 -0.93; In 0.02 2.38 -1.36; O -1.87 -1.72 -1.09; O 0.29 0.91 2.84; O 1.71 2.47 -0.04; O 1.53 1.19 -2.45; O -1.52 1.30 -2.57; In -1.44 2.00 2.23; O -1.11 3.12 0.29; O -1.17 -2.16 2.30", "its_own_atoms'_wavenumbers_cm⁻¹": [815, 467, 400, 360, 303, 202], "formation_energy_eV": {"r²SCAN": 2.1, "HSE06": 2.42, "DD-PBE0": 2.99, "HISS": 3.38, "HSE06, relaxed": 2.39}, "of_which_the_images'_correction_in_r²SCAN_eV": 0.34}, {"charge": "+1", "starting_structures": "12, of which 12 spread the hole over many atoms", "no_form_in_r²SCAN": "r²SCAN found none here.", "the_hole_as_it_relaxed_in_HSE06_directly,_with_that_method's_lengths_and_spins": {"atoms_with_at_least_0.1_of_the_hole's_spin": [{"atom": "O", "its_metals_(and_how_many_O_each_has)": "Zn at 1.91 Å (4 O), Zn at 1.97 Å (5 O), In at 2.05 Å (6 O)", "spin": 0.27}, {"atom": "O", "its_metals_(and_how_many_O_each_has)": "Zn at 1.91 Å (5 O), Zn at 1.93 Å (4 O), In at 2.07 Å (6 O)", "spin": 0.23, "from_the_first_Å": 2.72}, {"atom": "Zn", "spin": 0.14, "from_the_first_Å": 1.97}, {"atom": "O", "its_metals_(and_how_many_O_each_has)": "Zn at 1.95 Å (5 O), Zn at 2.02 Å (5 O), In at 2.20 Å (6 O), In at 2.20 Å (6 O)", "spin": 0.14, "from_the_first_Å": 3.98}], "from_the_chosen_site_Å": 0.42, "from_the_other_charges'_forms_Å": {"+2": 1.4}, "film's_change": {"furthest_move": "In by 1.12 Å", "move_over_0.5_Å": "1 In, 2 Zn and 2 O", "bonds_broken": "3 In–O and 3 Zn–O", "bonds_made": "2 In–O and 2 Zn–O"}, "formation_energy_eV": {"HSE06, relaxed": 1.54}}}], "levels_from_the_conduction_edge_eV": {"(+2/0)": {"r²SCAN": -1.05, "HSE06": -1.21, "DD-PBE0": -1.5, "HISS": -1.69, "HSE06, relaxed": -1.2}, "(+2/+1)": {"HSE06, relaxed": -0.85}, "(+1/0)": {"HSE06, relaxed": -1.54}}, "those_levels_over_the_valence_edge_eV": {"(+2/0)": {"r²SCAN": -0.13, "HSE06": 0.77, "DD-PBE0": 1.13, "HISS": 1.18, "HSE06, relaxed": 0.86}, "(+2/+1)": {"HSE06, relaxed": 1.2}, "(+1/0)": {"HSE06, relaxed": 0.52}}, "correlation_energy_U,_the_second_electron's_level_less_the_first's_eV": {"HSE06, relaxed": -0.69}, "notes": ["At charge +2, the film doesn't go back once the defect is undone, but in r²SCAN stays 0.17 eV over where it began.", "In r²SCAN the level (+2/0) is under the valence edge, so that charge's holes would rather be in the band."], "note_on_the_runs": "A run of rough relaxations has up to four, with the time of all and the steps of the longest.", "run_times": ["rough r²SCAN relaxations of a search, in our DFT code, 33 runs (168 atoms): 60 to 1,873 s each on 4 vCPUs (AMD EPYC, Intel Xeon).", "relaxations with a learned potential, and not DFT (168 atoms): 7 s on one shared H100.", "r²SCAN relaxation and single point, in our DFT code, 3 runs (168 atoms): 171 to 253 s each on 8 vCPUs (AMD EPYC).", "single points in HSE06, DD-PBE0, HISS, with the search for lower states, in our DFT code (168 atoms): 47 s on one H100.", "HSE06 relaxation and single point, in our DFT code, 2 runs (168 atoms): 23 to 83 s each on one H100.", "r²SCAN force constants by finite differences, in our DFT code, 2 runs (168 atoms): 220 to 489 s each on 8 vCPUs (AMD EPYC).", "single points in HSE06, DD-PBE0, HISS, with the search for lower states, in our DFT code (168 atoms): 37 s on one H200.", "HSE06 relaxation and single point, in our DFT code (168 atoms): 25 s on one H200.", "single points in r²SCAN, HSE06, DD-PBE0, HISS, with the search for lower states, in our DFT code (168 atoms): 121 s on one H200.", "single points in HSE06, with the search for lower states, in our DFT code (168 atoms): 36 s on one H200."]}